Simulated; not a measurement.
{"formula": "EuYCuSeS2", "space_group": "Cmcm", "property": "Bader charges", "method": {"name": "r²SCAN, with Bader's analysis of the density", "program": "our DFT code", "known_error": "In our tests on over 100 crystals, our DFT code's and VASP's mean charges of an element differed by 0.01 e in the median, and by about 0.3 e at most, in perchlorates, where our DFT code's match a calculation with all the electrons."}, "notes": ["A Bader charge is not an oxidation state: in a salt it's usually smaller, and in an alloy it also counts how the atoms share the space.", "Our own script averages the atoms' charges, and gives any maximum of the density on a bond between two like atoms of a non-metal or metalloid to those atoms.", "The remaining notes are on the crystal's structure and ground state.", "r²SCAN can make the volume of a compound of divalent Eu 5% too small.", "r²SCAN puts europium's filled 4f states too high, so the real gap may be much wider than r²SCAN's.", "r²SCAN can choose the wrong magnetic order, or give one to a crystal that really has none."], "caution": "The crystal's structure or ground state is in some doubt; see the notes after the results.", "values": {"mean_charges_e": {"Eu": 1.51, "Y": 1.97, "Cu": 0.33, "Se": -1.2, "S": -1.3}, "mean_basin_volumes_Å3": {"Eu": 20.5, "Y": 14.4, "Cu": 13.5, "Se": 29.5, "S": 28.9}}, "structure": {"cell": {"a": 3.943, "b": 13.091, "c": 10.51}, "sites": [["Eu", "4c", 0, 0.2352, 0.25], ["Y", "4a", 0, 0, 0], ["Cu", "4c", 0, 0.5262, 0.25], ["Se", "4c", 0, 0.9124, 0.25], ["S", "8f", 0, 0.3669, 0.5752]], "relaxed_in": "r²SCAN", "starting_structure": "a calculated one from the Open Quantum Materials Database"}, "ground_state": {"method": "r²SCAN", "program": "our DFT code", "energy_above_hull_meV_per_atom": 18, "magnetic_order": "ferromagnetic", "kind_of_order_is_decided_in_this_method": false}, "notes_on_the_results": {"notes": ["The remaining notes are on the crystal's structure and ground state.", "The magnetic order is undecided, since the lowest states are too close to rank with confidence."]}, "run_times": {"this_property": ["Our DFT code, r²SCAN single point with Bader charges (12 atoms, 180 k-points, spin-polarised): 32 s on 16 vCPUs (Intel Xeon)."]}}